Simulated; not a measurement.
{"material": "amorphous SiO₂/largely crystalline HfO₂ with an oxide layer of 75% Ho and 25% Nb", "family": "dipole layers between amorphous silica and largely crystalline hafnia", "design": {"dopant": "Nb", "codopant": "Ho", "share": 75}, "added_cations_1e14_per_cm2": {"Ho": 5.44, "Nb": 1.81}, "method": "Learned potentials made this structure. NEP89 quenched the two films, and PET-MAD relaxed them, and then, with every mass set to 25 u, melted the middle of the stack at 5000 K, held it at 3200 K for 4.5 ps, cooled it to 1400 K in 9 ps and then to 100 K, and relaxed it. r²SCAN in our DFT code at 500 eV (PAW, Γ point, dipole correction) then relaxed it for up to 12 steps, towards 0.12 eV/Å. Atoms tagged 0 stayed where the potentials put them, and those tagged 2 moved as one body. The undoped stacks' and crystalline oxides' values were calculated beforehand in our DFT code, with the same PAW files. A threshold shift is the vacuum step of a blank, which is the same stack with a layer of HfO₂, less this stack's. The learned potential is poor for open 4f shells, so it melted Y in place of Ho, and only the DFT relaxation tells the two apart. There Ho is trivalent, with its 4f electrons held in the core, so their levels are left out of the gap.", "check_against_measurements": "This method missed its check: for six elements, differences between mean shifts were 0.32 V off, where 0.25 was allowed and predicting no change gives 0.44. That supports a large change's direction, and not its size. The other quantities are unchecked. No measured shift was compared for Ho. No measured shift was compared for Nb.", "limits": "There is no silicon channel, gate metal or fixed charge, and the layer was put at the interface by hand. The potentials have no explicit long-range electrostatics. PET-MAD's energies favour large dipoles more than r²SCAN's do, so it probably exaggerates differences between layers. The slab's free faces can set its gap. The melt's height is fixed by an assumed volume for each oxide, which the added thickness mostly repeats.", "note": "This is one small glass. Its step scatters from glass to glass by 0.6 to 1.2 V, depending on the layer, so only the mean of many is a prediction. A state's shares are as our DFT code divides it among the atoms, and another division would give other shares.", "caution": "Some of these results are doubtful; see the notes after them.", "zero_of_the_shifts": "The blank only adds HfO₂ to HfO₂, which should shift nothing, yet its vacuum step lies 0.26 ± 0.05 V from that of the stack with no layer, for an unknown cause. So the zero of these shifts is unsure by about that much, and those from the blank were mostly more negative than the measured ones.", "threshold_shift_of_all_cells_V": {"mean": -0.393, "standard_error": 0.077, "cells": 127, "mean_from_the_stack_with_no_layer": -0.137}, "r2SCAN": {"vacuum_step_hafnia_less_silica_eV": -1.375, "slab_gap_eV": 3.383, "highest_filled_state_shares": {"Si": 0.0, "O": 0.94, "Hf": 0.02, "Nb": 0.0, "Ho": 0.03}, "lowest_empty_state_shares": {"Si": 0.0, "O": 0.39, "Hf": 0.59, "Nb": 0.01, "Ho": 0.0}, "threshold_shift_V": -0.152, "largest_force_left_eV_per_angstrom": 0.12, "dopants": {"Ho": {"effective_coordination_number": 5.32, "oxygen_bond_angstrom": 2.239, "share_of_its_oxygens_on_Si": 0.65, "share_of_its_oxygens_on_Hf": 0.39}, "Nb": {"effective_coordination_number": 3.95, "oxygen_bond_angstrom": 1.868, "share_of_its_oxygens_on_Si": 0.38, "share_of_its_oxygens_on_Hf": 0.25}}, "Si_O_Si_bridges": 39, "oxygens_on_one_Si": 18, "O_O_bonds": 0}, "structure_from_the_learned_potentials": {"cell_angstrom": [10.5, 10.5, 29.0], "elements": "Si O O O O O O O O O Si O Si O O Si Si Si O O O O Si O O O O O Si O O Si O O O Si Si O O O O O O O O Si O Si O O Si Si Si O Si Si Si Si O O Si O O Si O O O Si O O Si O O O Hf Hf Hf O O Hf Hf O O O O Hf O O O Hf O O Hf O O O Hf O O Hf Hf Hf O Hf O O O O Hf O Hf O O O Hf Hf O O O O Hf O Hf O Hf O O O O Hf O O O O O O O Hf O O O O Hf Hf O Nb O O Ho O O O O Ho O O Ho Nb Ho O O Ho Ho O O O", "tags": "1011111110001011000010010010010011111100010010001011111110001100110001112112111111112222111212121212212112212222211121222121221212221121112112221111111111111111111111", "positions_angstrom": [[6.388, 3.882, 11.414], [1.604, 3.578, 8.483], [9.077, 1.616, 9.469], [0.041, 5.726, 9.133], [6.592, 4.974, 12.581], [8.006, 9.825, 9.852], [8.234, 1.174, 14.997], [6.105, 4.467, 9.917], [5.456, 9.302, 10.381], [5.848, 6.997, 8.846], [1.526, 3.075, 6.95], [8.261, 9.441, 5.219], [7.952, 2.62, 15.701], [1.726, 1.472, 6.885], [9.949, 6.583, 11.658], [7.993, 8.198, 13.389], [8.939, 3.014, 5.865], [4.393, 4.19, 6.892], [9.164, 0.213, 7.342], [5.529, 4.785, 5.834], [4.24, 1.042, 10.509], [5.599, 0.946, 6.048], [9.341, 0.075, 5.724], [6.87, 0.175, 12.245], [7.541, 5.536, 7.403], [2.897, 3.779, 6.286], [9.254, 6.024, 16.685], [0.413, 10.182, 5.462], [8.28, 0.438, 8.662], [9.424, 8.934, 13.383], [4.138, 5.215, 8.125], [7.196, 8.347, 5.851], [2.721, 9.624, 9.93], [7.306, 8.179, 11.925], [10.415, 3.546, 10.558], [9.279, 2.415, 10.825], [1.702, 8.654, 9.117], [1.105, 1.055, 18.291], [1.435, 9.415, 7.702], [3.192, 10.084, 5.814], [8.231, 4.339, 5.162], [6.294, 2.653, 15.975], [5.116, 2.912, 7.588], [6.744, 0.899, 8.377], [8.374, 6.917, 9.595], [7.1, 5.345, 5.844], [7.702, 2.66, 6.889], [7.386, 6.855, 8.347], [0.226, 8.332, 9.779], [7.171, 6.848, 5.163], [0.908, 4.46, 9.643], [5.104, 5.652, 9.369], [4.126, 1.694, 12.0], [7.957, 3.254, 11.34], [4.254, 10.135, 9.686], [9.918, 6.924, 10.076], [6.912, 9.565, 11.086], [1.708, 10.411, 6.446], [7.702, 8.119, 7.381], [9.097, 1.572, 5.073], [3.191, 3.834, 15.952], [2.414, 7.366, 11.865], [4.488, 10.1, 8.043], [6.295, 1.896, 7.186], [2.455, 7.208, 9.175], [4.271, 0.846, 13.387], [5.653, 8.899, 5.869], [4.717, 10.113, 6.434], [10.487, 3.394, 6.376], [2.029, 5.015, 10.637], [2.767, 6.471, 10.632], [4.322, 6.08, 10.685], [4.643, 6.011, 23.926], [4.141, 7.984, 18.533], [5.206, 6.052, 18.207], [6.082, 9.514, 22.4], [10.178, 2.488, 18.472], [3.452, 2.261, 16.467], [6.206, 4.187, 18.345], [7.524, 0.91, 19.769], [2.364, 7.526, 19.628], [6.392, 0.94, 18.093], [6.243, 2.455, 20.296], [3.472, 5.736, 19.328], [2.201, 6.013, 23.875], [0.831, 2.513, 22.395], [9.894, 9.513, 23.926], [4.967, 0.764, 22.109], [8.981, 2.83, 16.925], [4.982, 2.514, 17.94], [1.187, 7.354, 17.975], [10.216, 7.763, 22.112], [5.323, 9.592, 18.007], [4.968, 7.762, 22.113], [4.871, 9.978, 16.109], [10.217, 4.264, 22.11], [0.028, 9.583, 18.15], [2.201, 2.513, 23.868], [6.148, 6.085, 20.171], [8.748, 4.262, 23.503], [6.085, 2.513, 22.405], [7.496, 4.32, 19.86], [9.894, 6.012, 23.926], [7.822, 7.644, 19.824], [3.47, 2.817, 19.331], [4.967, 4.262, 22.112], [2.243, 0.761, 21.913], [8.058, 3.842, 14.625], [0.832, 6.014, 22.4], [2.201, 9.517, 23.873], [3.495, 4.26, 23.501], [7.452, 2.516, 23.882], [7.495, 4.258, 21.919], [6.541, 9.567, 20.128], [2.091, 4.313, 19.787], [7.869, 7.422, 16.191], [7.495, 0.768, 21.919], [1.045, 2.531, 20.329], [7.494, 7.763, 21.918], [4.642, 9.512, 23.924], [3.495, 0.761, 23.498], [8.757, 2.744, 19.846], [6.082, 6.012, 22.402], [9.172, 8.926, 16.642], [3.496, 7.761, 23.502], [7.452, 9.516, 23.873], [8.652, 5.853, 19.546], [2.245, 4.264, 21.914], [1.586, 9.475, 19.893], [8.746, 7.762, 23.502], [9.896, 2.511, 23.924], [10.216, 0.762, 22.108], [1.511, 9.714, 13.884], [3.993, 0.384, 18.716], [4.643, 2.51, 23.927], [0.371, 4.182, 13.309], [6.141, 6.239, 16.27], [2.414, 0.972, 19.744], [7.452, 6.014, 23.875], [9.184, 0.555, 18.649], [1.158, 6.07, 20.37], [2.244, 7.762, 21.918], [0.832, 9.513, 22.398], [8.748, 0.762, 23.503], [9.443, 8.586, 19.54], [0.966, 2.522, 12.984], [1.132, 9.898, 16.475], [0.874, 6.863, 15.19], [8.857, 4.999, 12.904], [0.682, 4.284, 18.361], [3.849, 4.058, 14.516], [7.109, 8.808, 14.646], [5.302, 2.836, 11.966], [5.896, 4.639, 14.77], [1.712, 4.473, 16.079], [2.621, 2.374, 12.086], [0.895, 7.824, 13.184], [0.615, 5.964, 16.723], [6.242, 0.341, 14.347], [4.188, 4.542, 17.071], [1.058, 1.729, 14.618], [2.802, 0.23, 15.312], [10.095, 10.318, 14.955], [9.948, 1.648, 12.108], [8.229, 6.729, 14.12], [6.802, 7.883, 18.015]]}, "structure_after_r2SCAN": {"cell_angstrom": [10.5, 10.5, 29.0], "elements": "Si O O O O O O O O O Si O Si O O Si Si Si O O O O Si O O O O O Si O O Si O O O Si Si O O O O O O O O Si O Si O O Si Si Si O Si Si Si Si O O Si O O Si O O O Si O O Si O O O Hf Hf Hf O O Hf Hf O O O O Hf O O O Hf O O Hf O O O Hf O O Hf Hf Hf O Hf O O O O Hf O Hf O O O Hf Hf O O O O Hf O Hf O Hf O O O O Hf O O O O O O O Hf O O O O Hf Hf O Nb O O Ho O O O O Ho O O Ho Nb Ho O O Ho Ho O O O", "tags": "1011111110001011000010010010010011111100010010001011111110001100110001112112111111112222111212121212212112212222211121222121221212221121112112221111111111111111111111", "positions_angstrom": [[6.449, 3.975, 11.303], [1.604, 3.578, 8.483], [9.07, 1.613, 9.476], [0.094, 5.809, 9.018], [6.629, 5.162, 12.363], [8.006, 9.775, 9.765], [8.253, 1.447, 14.712], [6.178, 4.471, 9.779], [5.397, 9.352, 10.349], [5.848, 6.997, 8.846], [1.526, 3.075, 6.95], [8.261, 9.441, 5.219], [7.925, 2.88, 15.41], [1.726, 1.472, 6.885], [10.045, 6.699, 11.556], [8.03, 8.416, 13.173], [8.939, 3.014, 5.865], [4.393, 4.19, 6.892], [9.164, 0.213, 7.342], [5.529, 4.785, 5.834], [4.282, 1.181, 10.368], [5.599, 0.946, 6.048], [9.341, 0.075, 5.724], [6.895, 0.292, 12.063], [7.541, 5.536, 7.403], [2.897, 3.779, 6.286], [9.311, 6.297, 16.376], [0.413, 10.182, 5.462], [8.28, 0.438, 8.662], [9.433, 9.188, 13.074], [4.138, 5.215, 8.125], [7.196, 8.347, 5.851], [2.695, 9.746, 9.938], [7.267, 8.244, 11.773], [10.394, 3.631, 10.474], [9.292, 2.474, 10.79], [1.752, 8.711, 9.121], [1.155, 1.398, 17.848], [1.435, 9.415, 7.702], [3.192, 10.084, 5.814], [8.231, 4.339, 5.162], [6.26, 2.875, 15.625], [5.116, 2.912, 7.588], [6.744, 0.899, 8.377], [8.404, 6.912, 9.568], [7.1, 5.345, 5.844], [7.702, 2.66, 6.889], [7.386, 6.855, 8.347], [0.269, 8.4, 9.752], [7.171, 6.848, 5.163], [0.915, 4.534, 9.583], [5.123, 5.64, 9.339], [4.134, 1.866, 11.842], [7.994, 3.331, 11.296], [4.232, 10.223, 9.658], [9.963, 6.989, 9.981], [6.877, 9.624, 10.969], [1.708, 10.411, 6.446], [7.702, 8.119, 7.381], [9.097, 1.572, 5.073], [3.211, 4.077, 15.566], [2.562, 7.444, 11.858], [4.488, 10.1, 8.043], [6.295, 1.896, 7.186], [2.544, 7.291, 9.191], [4.27, 0.997, 13.202], [5.653, 8.899, 5.869], [4.717, 10.113, 6.434], [10.487, 3.394, 6.376], [1.993, 5.111, 10.607], [2.829, 6.511, 10.636], [4.348, 5.99, 10.677], [4.659, 6.358, 23.508], [4.182, 8.319, 18.213], [5.228, 6.355, 17.802], [6.098, 9.861, 21.981], [10.206, 2.804, 18.105], [3.454, 2.524, 16.127], [6.234, 4.509, 17.949], [7.563, 1.252, 19.368], [2.394, 7.867, 19.226], [6.456, 1.239, 17.694], [6.254, 2.785, 19.87], [3.441, 6.044, 18.796], [2.217, 6.36, 23.457], [0.848, 2.86, 21.976], [9.91, 9.86, 23.508], [4.983, 1.111, 21.69], [8.907, 3.14, 16.654], [5.018, 2.809, 17.566], [1.214, 7.696, 17.597], [10.232, 8.11, 21.693], [5.369, 9.9, 17.679], [4.984, 8.109, 21.694], [4.894, 10.246, 15.791], [10.233, 4.611, 21.692], [0.059, 9.902, 17.775], [2.217, 2.86, 23.449], [6.157, 6.399, 19.769], [8.764, 4.608, 23.085], [6.101, 2.86, 21.986], [7.535, 4.651, 19.445], [9.91, 6.359, 23.508], [7.845, 7.976, 19.441], [3.474, 3.159, 18.93], [4.983, 4.608, 21.694], [2.259, 1.107, 21.494], [8.026, 4.138, 14.401], [0.849, 6.36, 21.982], [2.218, 9.863, 23.454], [3.511, 4.607, 23.082], [7.468, 2.862, 23.464], [7.511, 4.605, 21.501], [6.554, 9.908, 19.735], [2.098, 4.651, 19.373], [7.921, 7.703, 15.902], [7.511, 1.115, 21.501], [1.051, 2.862, 19.91], [7.51, 8.109, 21.5], [4.658, 9.859, 23.505], [3.511, 1.108, 23.08], [8.787, 3.069, 19.491], [6.098, 6.358, 21.984], [9.206, 9.238, 16.289], [3.512, 8.108, 23.083], [7.468, 9.863, 23.454], [8.674, 6.196, 19.171], [2.261, 4.611, 21.495], [1.604, 9.818, 19.485], [8.763, 8.109, 23.084], [9.912, 2.858, 23.505], [10.232, 1.109, 21.69], [1.508, 10.069, 13.51], [4.045, 0.734, 18.344], [4.659, 2.857, 23.508], [0.355, 4.374, 13.134], [6.164, 6.543, 15.914], [2.435, 1.32, 19.319], [7.468, 6.361, 23.456], [9.24, 0.889, 18.289], [1.196, 6.408, 19.964], [2.261, 8.109, 21.499], [0.848, 9.86, 21.98], [8.764, 1.109, 23.084], [9.456, 8.918, 19.164], [1.017, 2.749, 12.812], [1.153, 10.14, 16.099], [0.9, 7.171, 14.847], [8.871, 5.217, 12.731], [0.673, 4.62, 17.97], [3.843, 4.238, 14.109], [7.157, 9.066, 14.407], [5.364, 2.948, 11.875], [5.856, 4.898, 14.492], [1.773, 4.784, 15.736], [2.652, 2.563, 11.864], [0.927, 8.137, 12.901], [0.66, 6.267, 16.386], [6.259, 0.576, 14.133], [4.289, 4.806, 16.595], [1.12, 2.015, 14.464], [2.825, 0.487, 15.014], [10.122, 10.609, 14.591], [10.003, 1.748, 12.067], [8.308, 6.967, 13.903], [6.822, 8.205, 17.652]]}, "notes_on_the_results": {"known_limit": "Where our DFT code holds a lanthanide's 4f shell in the core, it uses pslibrary's PAW files with an added f projector. That projector was set by agreement with VASP, so a repeat in VASP isn't wholly independent. "}, "run_times": ["melt and quench of 2 cells with the learned potential PET-MAD, 64 runs (166 atoms): 2,017 to 4,886 s each on 4 vCPUs (AMD EPYC, Intel Xeon).", "r²SCAN relaxation in our DFT code, 128 runs (166 atoms): 128 to 1,450 s each on 16 vCPUs (AMD EPYC, Intel Xeon).", "HSE06 single point in our DFT code, 4 runs (166 atoms): 413 to 630 s each on 16 vCPUs (AMD EPYC)."]}